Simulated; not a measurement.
{"formula": "CdUO4", "space_group": "Cmmm", "property": "phonon spectrum", "method": {"name": "harmonic phonons by finite displacements in r²SCAN", "program": "The DFT code for the forces and phonopy 4.13 for the interpolation, with our own scripts for the force constants and sums", "known_error": "In our tests of r²SCAN on insulators without moments, the highest optical frequency at Γ, without any longitudinal shift, was typically 1.3% from the measured one (91 crystals) and the entropy at 298 K 1.2% (62), with nine in ten within about 6 and 4%, but one soft polar mode was 30% too low."}, "notes": ["The force constants are from frozen waves at 8 distinct wavevectors, on a superlattice that is at least 12 Å across.", "The LO–TO splitting is from Born charges and ε∞ found by perturbation theory with r²SCAN.", "The optical frequencies at Γ are without the shift of the longitudinal modes.", "The sums over the modes are given whether or not the crystal survives to each temperature, and leave out anharmonicity and thermal expansion.", "An instability between the calculated wavevectors could be missed, as could a weak one to a uniform strain.", "The Debye temperature is that of a Debye spectrum with the same mean frequency, and can lie far from the usual one, which rests on the sound waves.", "The dispersion's lines are in the reciprocal axes of the conventional cell, and run from Γ up to the wave that doubles the primitive cell. A point with * is interpolated, which is least sure for the lowest branches, and can make a real mode imaginary. At ζ = 0 the longitudinal modes have their shift for that direction.", "Wavevectors q are in the reciprocal axes of the conventional cell.", "The vibrations are calculated without spin–orbit coupling, which can shift them with such heavy atoms.", "The remaining notes are on the crystal's structure and ground state.", "Where empty 5f levels set the gap, that in r²SCAN can be far narrower than a hybrid functional's, and we haven't tested it against measurement.", "With spin–orbit coupling a gap in r²SCAN is usually too narrow, so it needn't be nearer the real one than the gap without."], "values": {"has_imaginary_modes": false, "highest_frequency_cm-1": 795, "optical_frequencies_at_gamma_cm-1": [85, 112, 138, 163, 211, 227, 289, 298, 315, 326, 397, 476, 483, 597, 720], "highest_longitudinal_frequency_at_gamma_cm-1": 795, "frequencies_at_zone_boundary_cm-1": {"q = (1, 0, 1/2)": [26, 68, 122, 138, 163, 167, 210, 235, 236, 246, 352, 361, 383, 390, 454, 565, 579, 714], "q = (1, 0, 0)": [42, 49, 60, 104, 135, 144, 157, 234, 244, 252, 300, 307, 347, 376, 496, 608, 629, 738], "q = (1/2, 1/2, 1/2)": [58, 88, 109, 125, 184, 190, 213, 221, 242, 250, 334, 348, 351, 376, 481, 559, 659, 683], "q = (1/2, 1/2, 0)": [64, 79, 90, 107, 116, 131, 154, 215, 227, 302, 304, 308, 341, 380, 449, 531, 707, 742], "q = (0, 0, 1/2)": [84, 90, 117, 131, 160, 199, 211, 236, 236, 254, 335, 363, 385, 444, 499, 569, 571, 691]}, "dispersion_cm-1": {"(ζ, 0, 0)": {"ζ = 0": [0, 0, 0, 85, 112, 163, 176, 211, 227, 295, 298, 315, 326, 397, 476, 483, 720, 795], "ζ = 1/4*": [22, 35, 64, 98, 105, 163, 165, 211, 233, 298, 302, 310, 330, 389, 476, 488, 716, 788], "ζ = 1/2*": [38, 63, 93, 103, 119, 142, 162, 215, 241, 297, 304, 307, 338, 375, 479, 507, 701, 771], "ζ = 3/4*": [47, 65, 76, 98, 132, 143, 159, 226, 238, 275, 305, 307, 344, 373, 489, 551, 675, 748], "ζ = 1": [42, 49, 60, 104, 135, 144, 157, 234, 244, 252, 300, 307, 347, 376, 496, 608, 629, 738]}, "(0, ζ, 0)": {"ζ = 0": [0, 0, 0, 85, 112, 138, 177, 227, 245, 289, 298, 315, 326, 397, 483, 579, 597, 720], "ζ = 1/4*": [16, 18, 52, 91, 109, 141, 167, 215, 246, 283, 298, 315, 336, 396, 480, 590, 599, 721], "ζ = 1/2*": [29, 37, 91, 102, 108, 145, 145, 211, 246, 270, 299, 314, 346, 391, 481, 603, 610, 724], "ζ = 3/4*": [39, 53, 76, 101, 126, 145, 149, 225, 244, 257, 299, 310, 348, 382, 490, 607, 625, 733], "ζ = 1": [42, 49, 60, 104, 135, 144, 157, 234, 244, 252, 300, 307, 347, 376, 496, 608, 629, 738]}, "(0, 0, ζ)": {"ζ = 0": [0, 0, 0, 85, 112, 138, 163, 211, 227, 289, 298, 315, 375, 476, 483, 597, 615, 720], "ζ = 1/8*": [25, 28, 74, 104, 129, 131, 158, 203, 244, 276, 309, 316, 376, 476, 484, 593, 607, 720], "ζ = 1/4*": [49, 61, 111, 123, 144, 151, 178, 197, 260, 277, 294, 338, 379, 469, 491, 582, 588, 715], "ζ = 3/8*": [74, 84, 107, 140, 150, 186, 198, 220, 244, 272, 316, 356, 382, 454, 499, 572, 572, 701], "ζ = 1/2": [84, 90, 117, 131, 160, 199, 211, 236, 236, 254, 335, 363, 385, 444, 499, 569, 571, 691]}}, "density_of_states": {"bin_width_cm-1": 40, "percent_of_modes": [1, 9, 9, 12, 6, 10, 8, 6, 9, 7, 1, 4, 2, 4, 2, 1, 2, 5, 2, 0]}, "mean_frequency_cm-1": 298, "mean_frequency_by_element_cm-1": {"Cd": 129, "U": 159, "O": 375}, "debye_temperature_of_the_mean_frequency_K": 572, "widest_gap_cm-1": 0, "zero_point_energy_meV_per_atom": 55.5, "vibrational_free_energy_meV_per_atom": {"50 K": 55, "100 K": 53, "200 K": 40, "298 K": 19, "600 K": -84, "1000 K": -277}, "vibrational_entropy_J_per_K_mol_atoms": {"50 K": 2.4, "100 K": 7.4, "200 K": 16.9, "298 K": 24.4, "600 K": 39.9, "1000 K": 52.2}, "isochoric_heat_capacity_J_per_K_mol_atoms": {"50 K": 4.5, "100 K": 10.2, "200 K": 17.1, "298 K": 20.4, "600 K": 23.6, "1000 K": 24.4}, "isochoric_specific_heat_at_298_K_J_per_g_K": 0.295, "mean_on_site_force_constant_N_per_m": {"Cd": 131, "U": 621, "O": 163}, "rms_displacement_along_one_axis_at_298_K_Å": {"Cd": 0.083, "U": 0.071, "O": 0.102}, "rms_displacement_along_one_axis_at_0_K_Å": {"Cd": 0.037, "U": 0.027, "O": 0.062}, "rms_displacement_by_axis_at_298_K_Å": {"Cd": {"a": 0.091, "b": 0.079, "c": 0.077}, "U": {"a": 0.068, "b": 0.09, "c": 0.051}, "O": {"a": 0.099, "b": 0.115, "c": 0.09}}}, "structure": {"cell": {"a": 6.871, "b": 7.059, "c": 3.526}, "sites": [["Cd", "2a", 0, 0, 0], ["U", "2c", 0.5, 0, 0.5], ["O", "4h", 0.217, 0, 0.5], ["O", "4i", 0, 0.32, 0]], "relaxed_in": "r²SCAN", "starting_structure": "a measured one from the Crystallography Open Database"}, "ground_state": {"method": "r²SCAN", "program": "dft", "energy_above_hull_meV_per_atom": 0, "magnetic_order": "none"}, "notes_on_the_results": {"notes": ["The zone's boundary is listed only where a wave doubles the cell. The softest mode there has 78% of its kinetic energy on U and 22% on O, and moves the atoms mostly along b. O moves furthest.", "The spectrum has no gap wider than 6 cm⁻¹."]}, "run_times": {"this_property": ["r²SCAN single point, 9 runs (6 atoms, 432 k-points): 16 to 30 s each on 4 vCPUs (AMD EPYC), summing to 4.0 min.", "r²SCAN single point, 35 runs: from 9 s (12 atoms, 6×6×6 k-mesh) to 34 s (24 atoms, 108 k-points) on 16 vCPUs (AMD EPYC), summing to 11 min.", "r²SCAN DFPT permittivity and Born charges with their ground state (6 atoms, 160 k-points, 640-point k-mesh for the field's response in a reduced basis, 1,200-point k-mesh for the sum of the electric susceptibility): 2.5 min on 4 vCPUs (AMD EPYC).", "phonopy, phonon spectrum and thermal properties from given force constants (6 atoms): 2 s on 4 vCPUs (AMD EPYC).", "phonopy, phonon density of states from given force constants (6 atoms): 2 s on 4 vCPUs (AMD EPYC).", "phonopy, phonon dispersion from given force constants (6 atoms): 2 s on 4 vCPUs (AMD EPYC).", "Together these used 3.5 vCPU-hours."]}}